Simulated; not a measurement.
{"formula": "GeTe", "space_group": "R3m", "property": "point defect", "of": {"defect": "Si on Te's site"}, "method": {"name": "r²SCAN+rVV10 supercell at one k-point, searched from several starting structures in PBEsol, corrected for its size, and set against HSE06's band edges, with the energies of the states that are stable or nearly so from a larger supercell of 100 atoms", "program": "VASP 6.6.1, with our DFT code for the band edges and the permittivity, and pydefect 0.10.1 for the correction", "known_error": "This sort of defect wasn't checked systematically, but donors' levels deeper than 0.1 eV were 0.4 eV from measured ones on average, and anion vacancies' 0.6 eV; formation energies were 0.5 eV off for Schottky and Frenkel pairs, nearly all in halides, and a like calculation of neutral oxygen vacancies was 0.8 eV off; those tests had no larger supercell. This method failed a later check on impurities in Ge, which was that check's only host with a gap under 1 eV. It missed 7 of 21 measured levels, and we allowed at most a fifth. With each missed one put at a band edge, it was off by 24% of the gap on average, and a guess of mid-gap by 23%. That leaves out 9 more, which it hadn't settled or hadn't been run for."}, "notes": ["Charges from 0 to −2 were calculated, in a supercell of 50 atoms whose images lie 10.8 Å apart. There, at one mean-value k-point, away from Γ, VASP relaxed 14 defect structures with PBEsol, and then, with r²SCAN+rVV10, the best at each charge that the defect held. A relaxation stops, often at its first step in the second functional, once it is predicted to gain under 4 meV more in the first or 8 meV in the second, and that gain is counted. One that runs out of steps may have up to 50 meV left. The size correction (after Kumagai and Oba) uses a static permittivity of 39 to 104 by axis.", "Only the nearest neighbours are listed, so longer bonds may be left out.", "The remaining notes are on the crystal's structure and ground state.", "A real form can lie above another if it is made at high pressure or temperature. DFT can also misrank two forms, as r²SCAN puts rutile above anatase, and hcp Co above bcc.", "Without spin–orbit coupling, a narrow gap in r²SCAN+rVV10 of a compound of Sb, Te, Hg or Tl can be too wide as well as too narrow."], "caution": "The crystal's structure or ground state is in some doubt; see the notes after the results.", "values": {"host_band_gap_eV": 0.73, "stable_charges": [0, -1, -2], "further_charges_may_be_stable": true, "transition_levels": [{"charges": "0/-1", "above_valence_band_eV": 0.0, "below_conduction_band_eV": 0.72, "kind": "shallow acceptor"}, {"charges": "-1/-2", "above_valence_band_eV": 0.0, "below_conduction_band_eV": 0.72, "kind": "shallow acceptor"}], "formation_energy_with_fermi_level_at_valence_band_top_eV": {"0": 1.7, "-1": 1.7, "-2": 1.71}, "formation_energy_with_fermi_level_in_mid_gap_eV": 0.98, "growth_for_these_energies": {"favours_the_defect": "most", "chemical_potentials_from_elements_at_0_K_eV": {"Si": -0.11, "Te": -0.09}, "in_equilibrium_with": ["elemental Ge", "solid Si₂Te₃ from our own calculations"]}}, "structure": {"cell": {"a": 4.172, "c": 10.81}, "sites": [["Ge", "3a", 0, 0, 0], ["Te", "3a", 0, 0, 0.4677]], "relaxed_in": "r²SCAN+rVV10", "starting_structure": "a calculated one from the Materials Project"}, "ground_state": {"method": "r²SCAN+rVV10", "program": "our DFT code", "energy_above_hull_meV_per_atom": 24, "magnetic_order": "none"}, "notes_on_the_results": {"notes": ["Aligned by the mean electrostatic potential, HSE06's valence-band top lies 0.09 eV below r²SCAN+rVV10's, and its conduction-band bottom 0.12 eV above r²SCAN+rVV10's, whose gap is 0.52 eV with the supercell's settings. These values leave out spin–orbit coupling, which narrows the ground state's gap by 0.08 eV. Unless it is said below, a deep level stays put while those edges move, so its depth changes by that edge's shift.", "With r²SCAN+rVV10, VASP also relaxed the states that are stable or nearly so in a larger supercell, of 100 atoms whose images lie 14.0 Å apart, and corrected them likewise. That changed their energies by +0.05 eV at −2. The results include those changes, while the structures and any other state's energy are the first cell's. Counting from the valence-band top, the first cell alone gave (0/−1) shallow, under 0.01 eV from the valence-band top by a hydrogen-like model; (−1/−2) shallow, under 0.01 eV from the valence-band top by a hydrogen-like model.", "The level (0/−1) is shallow: no deeper state of its hole was found by a search that began in PBEsol, and a hydrogen-like model with a calculated band mass of 0.18 free-electron masses binds it by under 0.01 eV. The level (−1/−2) is shallow: no deeper state of its hole was found by a search that began in PBEsol, and a hydrogen-like model with a calculated band mass of 0.18 free-electron masses binds it by under 0.01 eV.", "At a charge of −2, it has 6 Ge at 2.55 to 2.81 Å, where Te had 6 Ge at 2.81 to 3.23 Å.", "At a charge of 0 it or the atoms near it can rearrange, but the best such structure that was found misses being stable by 0.65 eV where it comes nearest: it has 5 Ge at 2.55 to 2.75 Å, where Te had 6 Ge at 2.81 to 3.23 Å (of which 1 Ge is now 3.93 Å away), and lies 0.7 Å off the site.", "No run was made at a positive charge, since the search stops where PBEsol shows no level of the defect's own for more holes, so such a state isn't ruled out.", "The functionals r²SCAN+rVV10, HSE06 and DD-RSH-CAM agree that this defect can turn negative (an acceptor level), and that it is stable at a charge of 0, −1 and −2. A level counts here however deep it is, and needn't dope the crystal. Further charges may be stable in each. Of the levels that can be compared, (0/−1) differs most: r²SCAN+rVV10, HSE06 and DD-RSH-CAM make it shallow by the same hydrogen-like model, and differ by under 1% of the gap. These results aren't independent: each hybrid starts from r²SCAN+rVV10's structures and spins and tries no other charge, and r²SCAN+rVV10 takes HSE06's band edges.", "The remaining notes are on the crystal's structure and ground state.", "The crystal lies 24 meV per atom above another structure of this formula, one from Alexandria in space group R-3m, whose strongest bonds, judged by their lengths, form layers."]}, "run_times": {"this_property": ["Our DFT code, r²SCAN single point, 2 runs (2 atoms): 4 s (9×9×9 k-mesh) and 7 s (196 k-points) on 4 vCPUs (Intel Xeon).", "Our DFT code, r²SCAN single point with band energies, 4 runs (2 atoms): from 4 s (432 k-points, bands at 45 k-points) to 12 s (432 k-points, bands at 249 k-points) on 4 vCPUs, summing to 24 s.", "Our DFT code, HSE06 single point with band energies (2 atoms, 7×7×7 k-mesh, bands at 8 k-points): 24 s on 16 vCPUs (AMD EPYC).", "Our DFT code, r²SCAN DFPT Γ-point phonons, permittivity and Born charges with their ground state (2 atoms, 9×9×9 k-mesh, 18×18×18 k-mesh for the density and further k-points of its own for the field's response): 2.0 min on 4 vCPUs (AMD EPYC).", "pydefect, finite-size charge corrections, 8 runs: 2 to 3 s each on 4 vCPUs (AMD EPYC), summing to 18 s.", "Its runs, timed or not, include those on the perfect crystal, and any on an element, but not those behind its hull of competing phases."]}}